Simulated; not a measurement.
{"formula": "Cs2PdAuBr6", "space_group": "I4/mmm", "property": "Mössbauer parameters", "of": {"nucleus": "197Au"}, "method": {"name": "r²SCAN+rVV10", "program": "dft", "known_error": "Those of linear gold(I) were 11 to 38% too small, and those of square-planar gold(III) up to 1.9 mm/s off, most of all where the measured one is near zero."}, "notes": ["Spin–orbit coupling is left out, which can move the gradients at and beside Au. In our tests it moved some heavy elements' by next to nothing, and Bi's in Bi₂Se₃ by over half.", "The line was fitted to shifts from −1.47 to +2.45 mm/s, so one outside that range may be further off."], "caution": "The crystal's structure or ground state is in some doubt; see the notes after the results.", "values": {"sites": {"Au": {"isomer_shift_mm_per_s": null, "quadrupole_splitting_mm_per_s": 0.36, "Vzz_1e21_V_per_m2": 3.35, "asymmetry": 0, "Vzz_axis": "along c"}}}, "structure": {"cell": {"a": 7.426, "c": 10.96}, "sites": [["Cs", "4d", 0, 0.5, 0.25], ["Pd", "2a", 0, 0, 0], ["Au", "2b", 0, 0, 0.5], ["Br", "4e", 0, 0, 0.2281], ["Br", "8h", 0.2518, 0.2518, 0]], "relaxed_in": "r²SCAN+rVV10", "starting_structure": "a calculated one, made by putting other elements into a structure from the Materials Project or the Crystallography Open Database and relaxing it with the learned potential PET-OMat"}, "ground_state": {"method": "r²SCAN+rVV10", "program": "dft", "energy_above_hull_meV_per_atom": 10, "magnetic_order": "none"}, "notes_on_the_results": {"notes": ["The parameters are for atoms at rest. Velocities are for the γ ray of 77.3 keV. The splitting has the sign of eQVzz, for the ground level's tabulated quadrupole moment Q of +547 mb (Stone, IAEA, INDC(NDS)-0833, 2021).", "At Au the isomer shift comes out as −2.13 mm/s.", "At Au, a coarser mesh of k-points changes the quadrupole splitting by 0.08 mm/s.", "By Löwdin's projections in the DFT code, Au's d orbitals hold 9.59 electrons, and dxy + dx²−y² − (dxz + dyz)/2 − dz² is −0.19, with z along the axis of Vzz. These counts move charge from anions to cations, so they compare only between sites with like neighbours, and to about 0.03 electron. A positive imbalance makes Vzz more positive, but uneven p orbitals, which aren't counted, often outweigh it.", "The isomer shift is against a source in Pt, from the density at the nucleus by a straight line that is fitted to the measured shifts of 12 sites. It misses those by nearly a fifth of their range, so the shift isn't given as a value.", "The remaining notes are on the crystal's structure and ground state.", "In our runs, under 1% of the halogen-rich crystals that began from a measured structure were metals without moments. So the real crystal may distort, split its valences or take moments, and have a gap, though HSE06 seldom opened one in such a metal's own structure."]}, "run_times": {"this_property": ["r²SCAN+rVV10 single point with electric field gradients (10 atoms, 11×11×11 k-mesh): 40 s on 4 vCPUs (Intel Xeon).", "r²SCAN+rVV10 single point with electric field gradients on a coarser k-mesh as a check (10 atoms, 576 k-points): 21 s on 4 vCPUs (Intel Xeon).", "r²SCAN+rVV10 single point (10 atoms, 7×7×7 k-mesh): 16 s on 4 vCPUs (AMD EPYC).", "Together these used 5.1 vCPU-minutes."]}}